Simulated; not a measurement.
{"formula": "Cs2AgNdI6", "space_group": "P-3m1", "property": "refractive index and optical absorption", "method": {"name": "r²SCAN+rVV10 by independent particles, moved to HSE06's gap, without excitons, local fields, phonons or spin–orbit coupling", "program": "our DFT code", "known_error": "We have no test with 4f electrons held in the core, and in our tests on 54 other crystals with direct gaps over 1.2 eV, it missed the refractive index measured below the gap by 3% on average."}, "notes": ["If p, d or f levels of I form a band edge, spin–orbit coupling mixes them, which can shrink the spread between polarisations. The 4f electrons of Nd are held in the core, so every transition from or to them is missing, and the real crystal can absorb light below these onsets.", "The onsets share the error of HSE06's gap. In our tests on 80 compounds of Cu or Ag, HSE06 missed the measured gap by 0.35 eV on average, and was usually too narrow.", "Coordinates of k are in the reciprocal axes of the conventional cell.", "The remaining notes are on the crystal's structure and ground state.", "Nd is calculated as trivalent, with its 4f electrons held in the core, so their moment and levels are left out. Its PAW file is pslibrary's, regenerated with an added f projector that was set by agreement with VASP.", "r²SCAN+rVV10 puts Cu's and Ag's filled d levels too high, so such a compound's gap is typically 1 to 2 eV too narrow, and can close.", "With spin–orbit coupling a gap in r²SCAN+rVV10 is usually too narrow, so it needn't be nearer the real one than the gap without.", "The ground state's values with spin–orbit coupling are our DFT code's without it, plus the changes that VASP finds in r²SCAN, since our DFT code can't add it with our PAW files that hold 4f electrons in the core."], "caution": "Some of these results are doubtful; see the notes after them.", "values": {"refractive_index_at_long_wavelengths": 2.03, "electronic_permittivity": 4.1, "refractive_index_at_589_nm": 2.11, "refractive_index_at_589_nm_by_polarisation": {"across c": 2.12, "along c": 2.1}, "birefringence_at_long_wavelengths": 0.008, "birefringence_at_589_nm": 0.021, "abbe_number": 15, "onset_of_direct_absorption_at_1_per_μm_eV": 3.32, "onset_above_band_gap_eV": 0.06, "onset_of_direct_absorption_at_10_per_μm_eV": 3.57, "direct_absorption_at_589_nm_per_μm": 0, "efficiency_of_an_ideal_solar_cell_0.5_μm_thick_by_direct_absorption_percent": 2.1}, "structure": {"cell": {"a": 8.401, "c": 7.026}, "sites": [["Cs", "2d", "1/3", "2/3", 0.253], ["Ag", "1a", 0, 0, 0], ["Nd", "1b", 0, 0, 0.5], ["I", "6i", 0.1733, 0.8267, 0.7557]], "relaxed_in": "r²SCAN+rVV10", "starting_structure": "a calculated one from the Alexandria database"}, "ground_state": {"method": "r²SCAN+rVV10", "program": "our DFT code", "energy_above_hull_meV_per_atom": 5, "magnetic_order_without_4f_moments": "none"}, "notes_on_the_results": {"notes": ["Every transition is moved up by 0.60 eV, which makes the least direct gap 3.32 eV, as in HSE06. The band gap in HSE06 is 3.26 eV, and without phonons nothing is absorbed between the two.", "The transition across r²SCAN+rVV10's least direct gap, at a point near k = (0.02, 0, 0.3), is allowed: its Kane energy 2|p|²/m is 1.25 eV, as a mean over polarisations (1.9 across c and 0.00 along c). That is summed over the 2 transitions within about 0.03 eV of the lowest.", "Some polarisation reaches 1 per μm at 3.32 eV, and at 3.71 eV all of them do, a spread of 0.39 eV. By axis, it is first reached at 3.32 eV across c and 3.71 eV along c.", "Up to 10 eV, the mean ε₂, smoothed by 0.1 eV, has peaks of 3.0 at 4.7 eV and 6.8 at 7.2 eV.", "Spin–orbit coupling, which is left out, narrows the least direct gap by an estimated 0.14 eV, and may move the onsets by as much.", "The remaining notes are on the crystal's structure and ground state.", "The ground state's band edges weren't searched for again with spin–orbit coupling, so its gap with that may be too wide."]}, "run_times": {"this_property": ["Our DFT code, HSE06 single point with band energies (10 atoms, 36 k-points, bands at 5 k-points): 3.1 min on 16 vCPUs (Intel Xeon).", "Our DFT code, r²SCAN+rVV10 single point with independent-particle optics (10 atoms, 48 k-points, 151 bands, k·p interpolation between the k-points): 3.5 min on 4 vCPUs (Intel Xeon).", "Our DFT code, r²SCAN+rVV10 single point with independent-particle optics (10 atoms, 48 k-points, 1 k-point for the optics, 33 empty bands): 79 s on 4 vCPUs (Intel Xeon).", "Together these used 69 vCPU-minutes."]}}